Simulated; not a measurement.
{"formula": "CaMnTi2O6", "space_group": "P4_2mc", "property": "magnetocrystalline anisotropy and orbital moments", "method": {"name": "r²SCAN with spin–orbit coupling, in the projected form, by second variation, without the spins' canting", "program": "dft", "known_error": "On insulators with first-row d³ or high-spin d⁵ ions in our tests, it missed the measured anisotropy by up to 0.35 meV per magnetic atom. On eight of those in the DFT code, second variation missed by up to 0.13 meV, which was half of that crystal's measured value, and gave the wrong sign for one with a tiny anisotropy. r²SCAN has no unique form for spins that can tilt. On 60 random magnets with small cells, in the DFT code but with older PAW data and coarser k-meshes, the spin–orbit part in its multicollinear form, which we trust less, differed from the projected form's by a median of 21%, and had the other sign for 6."}, "notes": ["The anisotropy is for 0 K, and includes the dipolar energy.", "The remaining notes are on the crystal's structure and ground state.", "The measured crystal that matches it was made under high pressure, and may be only metastable at normal pressure.", "In our tests on oxides of divalent Mn or Ni, the gap in r²SCAN with a U was mostly too narrow, by up to 1.8 eV.", "r²SCAN+U can choose the wrong magnetic order, or give one to a crystal that really has none."], "caution": "Some of these results are doubtful; see the notes after them.", "structure": {"cell": {"a": 7.526, "c": 7.628}, "sites": [["Ca", "2a", 0, 0, 0], ["Ca", "2b", 0.5, 0.5, 0.0525], ["Mn", "2c", 0, 0.5, 0.0225], ["Mn", "2c", 0, 0.5, 0.5809], ["Ti", "8f", 0.245, 0.2574, 0.285], ["O", "4d", 0.1943, 0, 0.7371], ["O", "4d", 0.2977, 0, 0.3314], ["O", "4e", 0.2093, 0.5, 0.2023], ["O", "4e", 0.3052, 0.5, 0.8063], ["O", "8f", 0.1975, 0.3026, 0.5208]], "relaxed_in": "r²SCAN+U (U = 1.7 eV on Mn and 1.4 eV on Ti)", "starting_structure": "a measured one from the Crystallography Open Database"}, "values": {"anisotropy_constant_MJ_per_m3": 0.13, "anisotropy_energy_meV_per_magnetic_atom": 0.089, "easy_axis": "c", "direction_is_clear_of_the_known_error": false}, "ground_state": {"method": "r²SCAN+U", "program": "dft", "energy_above_hull_meV_per_atom": 14, "magnetic_order": "antiferromagnetic"}, "notes_on_the_results": {"notes": ["In the calculated order, spins are parallel out to 4.26 Å, and opposed in all of the Mn1–Mn2 pairs at 5.34 Å and in all of the Mn1–Mn1 pairs at 6.55 Å. An element's sites are numbered as they come in the structure. The real crystal's pattern can be another.", "Spin–orbit coupling is added to the collinear state by second variation. In r²SCAN the spin moments within atomic spheres are Mn1 ±4.09, Mn2 ±4.15, O2 ±0.05 μB. This calculation leaves out the U, so its moments and gap differ from the ground state's. Without spin–orbit coupling, and on a rough k-mesh, the gap is about 1.2 eV.", "The easy axis comes out as c. Spins at right angles to it, along a, cost 0.089 meV per magnetic atom more, so K = 0.132 MJ/m³. In our tests on insulators semilocal functionals have missed by as much as this K, so which direction is easiest is in some doubt.", "In meV per magnetic atom, the energy along a less that along c is made of +0.005 from spin–orbit coupling in second variation and +0.084 from the dipolar fields between the atoms (without a sample's shape). Half the change in each element's spin–orbit energy is Ca +0.000, Mn +0.001, Ti +0.004, O +0.000. That splits what two elements cause together equally between them, and would add up to the first part if second order were exact.", "Orbital moments projected on orthogonalised (Löwdin) atomic orbitals are all under 0.002 μB.", "The dipolar part is summed over the spin density of the run without spin–orbit coupling. It leaves out each atom's field on itself, taking an atom to be all the points that lie nearest to it. With touching spheres as the atoms, it would be +0.088 meV per magnetic atom, in place of +0.084.", "In its projected form, r²SCAN sees the spin density only along the direction that is being tested, so a tilt of the spins away from that direction has no exchange field. Symmetry lets the spins cant when they lie along some of these directions. The projected form leaves out the energy of that canting, which can exceed the whole anisotropy, and reverse its sign. Second variation in the multicollinear form, which includes canting but can also give an ion a false anisotropy, above all one of spin ½, would make the whole energy along a less that along c +0.081 meV per magnetic atom, in place of +0.089.", "The finest k-mesh has 216 points, with a smearing of 0.05 eV. The directions are compared by their free energies at that smearing. The PAW data and the cutoff, of 594 eV, are the defaults of the DFT code."]}, "run_times": {"this_property": ["r²SCAN single point (40 atoms, 3×3×3 k-mesh, spin-polarised): 24 s on 8 vCPUs (Intel Xeon).", "NumPy and SciPy, dipolar sum over the spin density: 26 s on 8 vCPUs (Intel Xeon).", "r²SCAN single point with force-theorem magnetic anisotropy, continued from the converged state, 2 runs (40 atoms, 3×3×3 k-mesh, 6×6×6 k-mesh for the non-self-consistent bands, spin-polarised): 6.3 to 8.1 min each on 8 vCPUs (Intel Xeon).", "Together these used 2.0 vCPU-hours."]}}